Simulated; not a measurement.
{"formula": "Al4TiO8", "space_group": "C2/m", "property": "vacancy", "of": {"defect": "Ti vacancy", "ends_as": "Al on Ti's site, 4.5 Å from a vacancy of Al", "charge": 0}, "method": {"name": "r²SCAN supercell, relaxed in a fixed cell", "program": "dft", "known_error": "In 25 pure metals the vacancy's energy was 0.3 eV from the measured one on average and up to 1.1 eV off, and five vacancies other than O's in compounds with a gap were 0.2 to 1.1 eV too low; no alloy or metallic compound was checked, and of magnetic compounds only two oxides, whose O vacancies were 0.3 and 0.9 eV too high."}, "notes": ["Those differ slightly, which adds to the error of any difference between the runs, and can by itself fail a check.", "It is in a supercell of 104 atoms that repeats every 11.0 Å.", "In the compound the chemical potential of Ti is at most its element's, and wherever it is lower, the vacancy costs less by as much.", "Only the neutral defect was calculated, though in a crystal with a gap a charged one may cost less.", "The remaining notes are on the crystal's structure and ground state.", "The gap in r²SCAN is typically 20 to 30% too narrow, by our tests."], "caution": "Some of these results are doubtful; see the notes after them.", "structure": {"cell": {"a": 11.724, "b": 2.935, "c": 9.248, "beta": 123.82}, "sites": [["Al", "4i", 0.238, 0, 0.6323], ["Al", "4i", 0.4631, 0, 0.2892], ["Ti", "2a", 0, 0, 0], ["O", "4i", 0.1047, 0, 0.6846], ["O", "4i", 0.1702, 0, 0.2259], ["O", "4i", 0.3564, 0, 0.5435], ["O", "4i", 0.439, 0, 0.0834]], "relaxed_in": "r²SCAN", "starting_structure": "a calculated one, made by putting other elements into a structure from the Materials Project or the Crystallography Open Database and relaxing it with the learned potential PET-OMat"}, "values": {"formation_energy_with_its_atom_put_in_its_element_eV": 15.32, "the_same_with_no_atom_moved_eV": 17.52, "element_as": "ω-Ti (space group P6/mmm, lower in r²SCAN than its usual form)", "change_of_net_moment_muB": null}, "ground_state": {"method": "r²SCAN", "program": "dft", "energy_above_hull_meV_per_atom": 21, "magnetic_order": "none"}, "notes_on_the_results": {"notes": ["Relaxing moves the nearest atoms: 6 O by 0.05 Å inwards on average. One Al atom moves into the empty site and leaves its own, so the defect is an antisite, 4.5 Å from a vacancy of Al. The distances that shorten by 0.4 Å or more, to under 3.6 Å, are 1 Al–O from 6.20 to 1.82 Å, 2 Al–Ti from 5.39 to 2.87 Å, 2 Al–O from 4.26 to 1.92 Å, 2 Al–O from 5.52 to 1.92 Å, 1 Al–O from 3.15 to 1.98 Å, 2 Al–Al from 5.10 to 3.23 Å and 8 more, which may include new bonds.", "Some of its spins oppose each other, with up to 0.7 μB on one atom. A state with another net moment lies within 0.02 eV of this one, so its moment is unsure. The crystal's gap in r²SCAN is 2.91 eV, and the vacancy leaves 4.0 empty states in it, about 0.8 eV above the valence band (from 0.6 to 1.1 eV in this cell). Its filled levels lie up to about 0.1 eV above the valence band.", "Many real oxides, nitrides and halides trap a hole on one or two anions beside a cation's vacancy, and a functional without exact exchange tends to spread it. So such a vacancy's empty levels may lie much deeper in the gap, and nothing here shows that it is a shallow acceptor.", "A learned potential (PET-OMat) gave DFT its first guess. It also pushed the atoms around this vacancy to look for other minima, and the lowest that it reached in that way led DFT to a higher form. Eight further starting structures for DFT had a new bond or two between the vacancy's anions, or one anion moved into the empty site. Those gave no clearly lower form. The potential also relaxed nearby atoms of other elements into the empty site. Only its lowest result was a further starting structure for DFT, with one Al moved in from 4.5 Å away, though the nearest Al lies at 3.3 Å. That led to the lowest form. No run began with a new bond between the anions around the site that the Al left, which might lower the form with the moved Al. A form with the site still empty could persist behind a barrier, which wasn't calculated. Such a search can miss a still lower form. Also relaxed: the same site from a pushed guess, 0.56 eV higher (its largest move is O's 0.78 Å, its shortest new contact is O–O at 1.34 Å and its highest filled level lies about 0.3 eV above the valence band); the same site from a starting structure with an anion in the empty site, 0.96 eV higher (its largest move is O's 1.82 Å, its shortest new contact is O–O at 1.46 Å and its highest filled level lies about 1.5 eV above the valence band); the same site from a starting structure with bonded anions, 1.00 eV higher (its largest move is O's 1.87 Å, its shortest new contact is O–O at 1.30 Å and its highest filled level lies about 0.9 eV above the valence band); the same site from a starting structure with an anion in the empty site, 1.06 eV higher; the same site from its first guess, 1.36 eV higher; the same site from a starting structure with bonded anions, 1.55 eV higher; the same site from a starting structure with bonded anions, 2.72 eV higher; the same site from a starting structure with bonded anions, 5.58 eV higher. Part of that comparison is only on the relaxation's coarser k-points."]}, "run_times": {"this_property": ["The learned potential PET-OMat, relaxations of a supercell with a vacancy (103 atoms, 1 defect position): 2.2 min on 16 vCPUs (AMD EPYC).", "r²SCAN relaxation in a fixed cell, 16 runs (103 atoms, 9 k-points): from 27 s (6 steps) to 3.2 min (spin-polarised, 14 steps) on 16 vCPUs, summing to 24 min.", "r²SCAN single point, 24 runs (103 atoms, spin-polarised): from 25 s (9 k-points) to 86 s (16 k-points) on 16 vCPUs, summing to 19 min.", "r²SCAN single point, 2 runs (13 atoms): 13 s (72 k-points) and 19 s (128 k-points) on 4 vCPUs (AMD EPYC).", "r²SCAN relaxation in a fixed cell, 2 runs (9 k-points): 2.3 min (104 atoms, 6 steps) and 6.0 min (103 atoms, 7 steps) on 4 vCPUs (Intel Xeon).", "r²SCAN relaxation in a fixed cell, 2 runs (103 atoms, 9 k-points, spin-polarised): 4.5 min (5 steps) and 5.6 min (12 steps) on 16 vCPUs (Intel Xeon).", "r²SCAN single point, 5 runs (103 atoms, spin-polarised): from 3.6 min to 9.8 min (both of those: 9 k-points) on 4 vCPUs (Intel Xeon), summing to 28 min.", "r²SCAN single point (103 atoms, 9 k-points, spin-polarised): 11 min on 4 vCPUs (Intel Xeon).", "r²SCAN relaxation in a fixed cell (103 atoms, 9 k-points, spin-polarised, 14 steps): 21 min on 16 vCPUs (Intel Xeon).", "Together these used 24 vCPU-hours.", "Its runs, timed or not, include those on the perfect crystal, but not any shared ones behind its element's energy.", "Besides those, the learned potential PET-OMat, relaxations with an atom of another element moved into the empty site: 26 min on 16 vCPUs (AMD EPYC), for 64 vacancies at once."]}}